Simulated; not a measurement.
{"material": "amorphous SiO₂/largely crystalline HfO₂ with an oxide layer of 50% Nb and 50% Y", "family": "dipole layers between amorphous silica and largely crystalline hafnia", "design": {"dopant": "Nb", "codopant": "Y", "share": 50}, "added_cations_1e14_per_cm2": {"Nb": 3.63, "Y": 3.63}, "method": "Learned potentials made this structure. NEP89 quenched the two films, and PET-MAD relaxed them, and then, with every mass set to 25 u, melted the middle of the stack at 5000 K, held it at 3200 K for 4.5 ps, cooled it to 1400 K in 9 ps and then to 100 K, and relaxed it. r²SCAN at 500 eV (PAW, Γ point, dipole correction) then relaxed it for up to 12 steps, towards 0.12 eV/Å. Atoms tagged 0 stayed where the potentials put them, and those tagged 2 moved as one body. The undoped stacks' and crystalline oxides' values were calculated beforehand in the DFT code, with the same PAW files. A threshold shift is the vacuum step of a blank, which is the same stack with a layer of HfO₂, less this stack's.", "check_against_measurements": "This method missed its check: for six elements, differences between mean shifts were 0.32 V off, where 0.25 was allowed and predicting no change gives 0.44. That supports a large change's direction, and not its size. The other quantities are unchecked. No measured shift was compared for Nb. Measured with Y alone, in other stacks: −0.14 V for 0.1 nm of its oxide, and −0.22 V for 0.7 nm (Zheng et al., IEEE Transactions on Electron Devices, 2022).", "limits": "There is no silicon channel, gate metal or fixed charge, and the layer was put at the interface by hand. The potentials have no explicit long-range electrostatics. PET-MAD's energies favour large dipoles more than r²SCAN's do, so it probably exaggerates differences between layers. The slab's free faces can set its gap. The melt's height is fixed by an assumed volume for each oxide, which the added thickness mostly repeats.", "note": "This is one small glass. Its step scatters from glass to glass by 0.6 to 1.2 V, depending on the layer, so only the mean of many is a prediction. A state's shares are as the DFT code divides it among the atoms, and another division would give other shares.", "zero_of_the_shifts": "The blank only adds HfO₂ to HfO₂, which should shift nothing, yet its vacuum step lies 0.26 ± 0.05 V from that of the stack with no layer, for an unknown cause. So the zero of these shifts is unsure by about that much, and those from the blank were mostly more negative than the measured ones. This layer's mean shift is negative from the blank and positive from the stack with no layer, so the calculation doesn't show which way it moves a threshold.", "threshold_shift_of_all_cells_V": {"mean": -0.158, "standard_error": 0.061, "cells": 126, "mean_from_the_stack_with_no_layer": 0.104}, "r2SCAN": {"vacuum_step_hafnia_less_silica_eV": -0.93, "slab_gap_eV": 3.337, "highest_filled_state_shares": {"Si": 0.0, "O": 0.95, "Hf": 0.05, "Y": 0.0, "Nb": 0.0}, "lowest_empty_state_shares": {"Si": 0.02, "O": 0.35, "Hf": 0.01, "Y": 0.02, "Nb": 0.6}, "threshold_shift_V": -0.848, "largest_force_left_eV_per_angstrom": 0.093, "dopants": {"Nb": {"effective_coordination_number": 3.9, "oxygen_bond_angstrom": 1.856, "share_of_its_oxygens_on_Si": 0.31, "share_of_its_oxygens_on_Hf": 0.31}, "Y": {"effective_coordination_number": 4.89, "oxygen_bond_angstrom": 2.247, "share_of_its_oxygens_on_Si": 0.35, "share_of_its_oxygens_on_Hf": 0.4}}, "Si_O_Si_bridges": 43, "oxygens_on_one_Si": 10, "O_O_bonds": 0}, "structure_from_the_learned_potentials": {"cell_angstrom": [10.5, 10.5, 30.0], "elements": "Si O O Si O O O O O O O O O O Si O O O O Si O Si O Si O O O Si O O Si O Si Si O O O O O Si O O Si Si Si Si Si O O O O O O Si Si O O O Si Si Si Si O O O O O O Si Si O O O O O Hf O O Hf Hf O O O Hf Hf O Hf O Hf O O Hf O O O O O O O O O O Hf Hf O Hf O Hf Hf Hf O O Hf O O O O O O O O Hf O O O O O O Hf O O Hf O Hf Hf O Hf O Hf Hf Hf O O O Y O O O O O O Nb Y O O O O Y O O O Nb Nb Nb O Y O O", "tags": "011000001100101101111111010100100110011011101011111001101100001100000110122221121212221222111222221221211121111121112211121121211222111122212122111111111111111111111111", "positions_angstrom": [[5.218, 5.362, 8.224], [0.895, 9.29, 10.375], [8.904, 3.358, 9.577], [4.324, 3.213, 6.335], [1.137, 1.319, 6.151], [6.629, 0.207, 6.353], [0.399, 10.289, 8.305], [4.559, 6.758, 7.665], [2.911, 3.576, 10.428], [9.249, 4.18, 13.028], [2.836, 3.386, 5.693], [2.194, 7.564, 6.881], [1.036, 0.336, 12.334], [7.838, 1.337, 8.47], [1.616, 3.135, 9.599], [9.288, 5.973, 10.231], [4.456, 1.588, 6.464], [9.01, 8.682, 9.951], [5.252, 7.162, 12.055], [8.548, 2.903, 13.836], [5.131, 5.425, 9.838], [4.229, 9.986, 9.666], [3.054, 0.356, 10.381], [6.395, 3.46, 11.995], [0.028, 6.51, 5.732], [8.992, 1.416, 13.627], [10.154, 7.907, 7.886], [1.461, 0.312, 10.716], [5.563, 3.87, 5.459], [4.366, 4.037, 7.757], [1.763, 1.3, 13.417], [4.326, 9.26, 6.512], [7.028, 4.199, 6.161], [9.682, 4.717, 9.299], [2.008, 8.052, 14.614], [3.38, 8.829, 8.877], [7.637, 2.713, 6.369], [5.149, 9.492, 10.905], [4.098, 9.016, 13.394], [1.472, 2.885, 6.429], [4.837, 3.354, 12.023], [6.952, 7.148, 10.108], [5.326, 8.782, 12.362], [0.607, 7.782, 6.562], [3.279, 3.716, 12.009], [0.201, 0.11, 6.684], [8.478, 7.295, 10.573], [6.817, 5.067, 11.808], [6.972, 3.061, 13.469], [6.163, 6.316, 18.581], [6.596, 9.352, 13.162], [1.792, 2.91, 8.021], [9.182, 0.542, 6.372], [5.964, 6.2, 10.978], [8.172, 1.939, 9.943], [9.522, 5.233, 7.782], [6.887, 2.516, 10.797], [0.956, 1.757, 10.178], [10.381, 8.952, 9.118], [7.81, 1.194, 6.869], [5.103, 0.162, 6.905], [3.623, 8.076, 7.451], [0.695, 4.447, 9.728], [8.847, 0.818, 10.832], [5.194, 0.178, 8.513], [0.514, 9.245, 5.848], [6.644, 5.122, 7.456], [0.252, 3.848, 5.956], [9.777, 5.136, 6.195], [3.091, 9.254, 14.615], [2.573, 2.402, 12.664], [8.309, 4.967, 5.473], [0.667, 10.057, 16.062], [5.463, 8.44, 22.716], [5.464, 5.721, 22.532], [1.966, 6.975, 24.114], [1.965, 5.722, 22.532], [6.742, 3.863, 16.918], [8.983, 5.853, 20.454], [5.461, 1.72, 24.105], [4.047, 7.159, 20.36], [3.711, 0.427, 24.47], [5.432, 3.827, 19.353], [7.212, 9.558, 23.002], [0.213, 4.312, 23.02], [1.96, 3.195, 22.723], [3.698, 8.822, 19.23], [7.21, 2.867, 24.54], [8.96, 1.72, 24.108], [8.963, 3.198, 22.727], [10.5, 1.716, 20.29], [0.48, 3.391, 19.347], [2.15, 10.2, 18.651], [7.212, 8.121, 24.536], [1.956, 0.471, 22.519], [8.967, 5.726, 22.538], [8.96, 0.473, 22.519], [1.965, 8.442, 22.716], [1.373, 4.825, 15.665], [0.211, 2.866, 24.541], [5.461, 0.469, 22.518], [8.967, 3.405, 15.381], [3.713, 4.31, 23.012], [1.818, 0.636, 20.437], [0.243, 4.542, 20.943], [5.56, 5.713, 20.434], [3.714, 8.123, 24.535], [2.117, 6.165, 20.426], [7.364, 3.484, 18.894], [0.058, 8.274, 18.973], [0.222, 7.018, 20.591], [7.173, 7.887, 16.864], [5.464, 6.974, 24.115], [7.478, 5.897, 14.82], [3.485, 9.912, 20.842], [2.381, 2.374, 19.535], [7.21, 0.425, 24.475], [3.716, 5.678, 24.487], [5.448, 9.161, 18.364], [7.336, 9.619, 20.78], [0.249, 9.736, 20.72], [3.714, 9.558, 22.998], [7.368, 4.447, 20.789], [3.628, 4.696, 20.774], [7.214, 5.678, 24.492], [8.917, 7.081, 18.892], [8.964, 8.444, 22.724], [7.192, 6.996, 20.733], [7.227, 8.27, 19.061], [5.463, 3.194, 22.721], [0.221, 5.679, 24.495], [1.96, 1.72, 24.107], [8.95, 9.595, 18.735], [3.602, 3.837, 18.615], [6.223, 6.099, 16.563], [4.276, 4.937, 17.008], [0.215, 9.56, 23.0], [0.208, 0.425, 24.476], [8.966, 6.977, 24.12], [8.84, 0.337, 20.32], [7.213, 4.312, 23.017], [3.714, 9.526, 16.095], [3.711, 2.868, 24.536], [0.218, 8.123, 24.534], [8.646, 10.081, 12.614], [4.52, 3.658, 14.711], [2.047, 7.643, 18.956], [9.176, 9.003, 14.495], [2.951, 5.04, 12.822], [5.927, 1.104, 15.704], [0.694, 2.549, 17.365], [5.334, 2.803, 16.058], [5.937, 9.279, 15.834], [2.616, 0.322, 14.377], [4.954, 7.105, 15.451], [9.204, 4.345, 18.84], [0.968, 2.102, 14.607], [3.324, 5.637, 14.871], [8.559, 7.456, 12.19], [10.21, 6.53, 14.352], [0.026, 7.614, 17.033], [0.315, 3.394, 15.763], [8.74, 5.987, 13.528], [0.152, 8.417, 15.408], [3.889, 2.276, 17.242], [2.271, 0.743, 16.787], [1.853, 4.895, 18.834], [7.815, 1.695, 19.283]]}, "structure_after_r2SCAN": {"cell_angstrom": [10.5, 10.5, 30.0], "elements": "Si O O Si O O O O O O O O O O Si O O O O Si O Si O Si O O O Si O O Si O Si Si O O O O O Si O O Si Si Si Si Si O O O O O O Si Si O O O Si Si Si Si O O O O O O Si Si O O O O O Hf O O Hf Hf O O O Hf Hf O Hf O Hf O O Hf O O O O O O O O O O Hf Hf O Hf O Hf Hf Hf O O Hf O O O O O O O O Hf O O O O O O Hf O O Hf O Hf Hf O Hf O Hf Hf Hf O O O Y O O O O O O Nb Y O O O O Y O O O Nb Nb Nb O Y O O", "tags": "011000001100101101111111010100100110011011101011111001101100001100000110122221121212221222111222221221211121111121112211121121211222111122212122111111111111111111111111", "positions_angstrom": [[5.218, 5.362, 8.224], [0.893, 9.31, 10.376], [9.044, 3.293, 9.505], [4.324, 3.213, 6.335], [1.137, 1.319, 6.151], [6.629, 0.207, 6.353], [0.399, 10.289, 8.305], [4.559, 6.758, 7.665], [2.979, 3.568, 10.408], [9.38, 4.096, 12.874], [2.836, 3.386, 5.693], [2.194, 7.564, 6.881], [1.184, 0.278, 12.343], [7.838, 1.337, 8.47], [1.662, 3.154, 9.603], [9.284, 5.914, 10.2], [4.456, 1.588, 6.464], [9.036, 8.644, 9.969], [5.259, 7.102, 12.063], [8.711, 2.847, 13.744], [5.192, 5.416, 9.835], [4.216, 9.988, 9.652], [3.045, 0.409, 10.274], [6.554, 3.445, 11.994], [0.028, 6.51, 5.732], [9.134, 1.358, 13.532], [10.154, 7.907, 7.886], [1.48, 0.334, 10.698], [5.563, 3.87, 5.459], [4.366, 4.037, 7.757], [2.009, 1.211, 13.386], [4.326, 9.26, 6.512], [7.028, 4.199, 6.161], [9.749, 4.694, 9.277], [2.146, 8.086, 14.397], [3.38, 8.829, 8.877], [7.637, 2.713, 6.369], [5.016, 9.447, 10.936], [4.562, 8.965, 13.668], [1.472, 2.885, 6.429], [4.996, 3.413, 11.915], [6.99, 7.167, 10.182], [5.477, 8.725, 12.316], [0.607, 7.782, 6.562], [3.414, 3.61, 11.974], [0.201, 0.11, 6.684], [8.532, 7.248, 10.594], [6.94, 5.056, 11.792], [7.105, 3.029, 13.478], [6.484, 5.897, 18.527], [6.896, 9.266, 12.753], [1.792, 2.91, 8.021], [9.182, 0.542, 6.372], [6.019, 6.16, 10.998], [8.309, 1.896, 9.915], [9.522, 5.233, 7.782], [7.087, 2.471, 10.844], [0.982, 1.808, 10.229], [10.381, 8.952, 9.118], [7.81, 1.194, 6.869], [5.103, 0.162, 6.905], [3.623, 8.076, 7.451], [0.772, 4.494, 9.714], [9.052, 0.756, 10.72], [5.194, 0.178, 8.513], [0.514, 9.245, 5.848], [6.644, 5.122, 7.456], [0.252, 3.848, 5.956], [9.777, 5.136, 6.195], [3.281, 9.198, 14.621], [2.903, 2.18, 12.548], [8.309, 4.967, 5.473], [0.836, 10.025, 15.883], [5.694, 8.032, 22.642], [5.695, 5.313, 22.458], [2.198, 6.568, 24.04], [2.196, 5.314, 22.458], [6.962, 3.517, 16.82], [9.217, 5.5, 20.379], [5.692, 1.312, 24.031], [4.272, 6.741, 20.264], [3.942, 0.019, 24.396], [5.664, 3.433, 19.295], [7.443, 9.15, 22.928], [0.444, 3.905, 22.946], [2.192, 2.787, 22.649], [3.861, 8.373, 19.139], [7.441, 2.459, 24.466], [9.191, 1.312, 24.034], [9.194, 2.79, 22.653], [10.726, 1.336, 20.247], [0.659, 2.994, 19.258], [2.145, 9.668, 18.628], [7.443, 7.714, 24.462], [2.188, 0.064, 22.445], [9.198, 5.318, 22.464], [9.191, 0.065, 22.445], [2.196, 8.034, 22.642], [1.58, 4.664, 15.798], [0.442, 2.459, 24.467], [5.692, 0.061, 22.444], [9.171, 3.363, 15.266], [3.944, 3.902, 22.938], [2.005, 0.21, 20.387], [0.493, 4.153, 20.862], [5.795, 5.319, 20.367], [3.946, 7.716, 24.461], [2.312, 5.718, 20.358], [7.584, 3.139, 18.798], [0.334, 7.953, 18.927], [0.462, 6.639, 20.538], [7.389, 7.586, 16.832], [5.695, 6.566, 24.041], [7.68, 5.723, 14.752], [3.684, 9.49, 20.73], [2.571, 1.845, 19.276], [7.441, 0.018, 24.401], [3.947, 5.271, 24.413], [5.627, 8.758, 18.308], [7.554, 9.253, 20.705], [0.446, 9.347, 20.7], [3.945, 9.15, 22.924], [7.606, 4.068, 20.712], [3.848, 4.264, 20.706], [7.445, 5.271, 24.418], [9.18, 6.745, 18.819], [9.195, 8.037, 22.65], [7.432, 6.623, 20.675], [7.488, 7.903, 19.015], [5.694, 2.786, 22.647], [0.452, 5.271, 24.421], [2.191, 1.312, 24.033], [9.187, 9.263, 18.691], [3.841, 3.418, 18.551], [6.486, 5.801, 16.506], [4.497, 4.547, 16.992], [0.446, 9.152, 22.926], [0.439, 0.017, 24.402], [9.197, 6.569, 24.046], [9.044, -0.013, 20.257], [7.444, 3.904, 22.943], [3.771, 9.318, 16.171], [3.942, 2.46, 24.462], [0.449, 7.715, 24.46], [8.895, 10.006, 12.51], [4.648, 3.369, 14.643], [2.266, 7.143, 18.856], [9.337, 8.867, 14.411], [2.998, 4.842, 12.885], [6.126, 0.792, 15.616], [0.784, 2.25, 17.26], [5.532, 2.494, 15.945], [6.0, 8.992, 15.982], [2.873, 0.272, 14.372], [5.104, 6.812, 15.561], [9.427, 3.997, 18.766], [1.175, 2.12, 14.446], [3.518, 5.327, 14.924], [8.771, 7.356, 12.193], [10.442, 6.386, 14.336], [0.3, 7.552, 16.939], [0.493, 3.256, 15.722], [8.974, 5.886, 13.487], [0.341, 8.355, 15.298], [4.132, 1.91, 17.147], [2.384, 0.506, 16.949], [2.076, 4.432, 18.781], [8.039, 1.355, 19.203]]}, "run_times": ["melt and quench of 2 cells with the learned potential PET-MAD, 64 runs (168 atoms): 2,430 to 6,181 s each on 4 vCPUs (AMD EPYC, Intel Xeon).", "r²SCAN relaxation, 128 runs (168 atoms): 105 to 1,023 s each on 16 vCPUs (AMD EPYC, Intel Xeon).", "HSE06 single point, 4 runs (168 atoms): 433 to 1,474 s each on 16 vCPUs (AMD EPYC, Intel Xeon)."]}